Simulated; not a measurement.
{"property": "binding of a point defect to a dislocation", "host": "BP", "host_structure": "zinc-blende", "dislocation": "30° Shockley partial", "burgers_vector": "1/6⟨112⟩, 1.85 Å long", "line": "⟨110⟩", "glide_plane": "{111}", "core": "P core", "form": "glide set, with its core atoms paired along the line", "defect": "In in place of P", "series": ["Substitutes for P, and its vacancy, at the 30° Shockley partial (P core) in BP, by defect", "In in place of P at the dislocations of BP, by dislocation"], "definition": "The defect's energy in the perfect crystal less that at its best place found at the core, each over the same cell without it, so that a positive value means attraction. The defect is defined by the atoms added and removed, and may take any shape. The main value has the Fermi level at the middle of each method's own gap, and on each side the charge that HSE06 makes stable there, among those found. The cores' own bands keep their filling.", "cell": "A periodic cell of 576 atoms, 12.8 Å long along the line, has two straight dislocations of opposite sign, joined by a ribbon of intrinsic stacking fault. Each lies 15 Å from the nearest other, and the cell was strained to cancel its mean stress, except along the line. The two cores are chemically unlike, and can carry opposite charges, which shifts each one's electrostatic potential. One dislocation takes the defect.", "method": "Plane-wave PAW DFT in our DFT code, at 0 K, with no vibrations or spin–orbit coupling. Every run has a cutoff of 330 eV (the middle of its fade, and below the program's default for many elements) and Gaussian smearing of 0.01 eV. r²SCAN relaxed the structures, at its own lattice. The values in HSE06 and a dielectric-dependent r²SCAN hybrid (11.4% exact exchange, which is 1/ε∞ in r²SCAN) are single points on those. Each supercell's energy follows our DFT code's search for lower electronic states, magnetic ones included. The reference is a perfect supercell of 576 atoms with the same length along the line. Forces are under 0.02 eV/Å, at the k-point (¼, ¼, ¼). Charged cells have Kumagai and Oba's correction, with r²SCAN's static permittivity (a mean of 8.8), and the two cells are aligned by the potential at the atoms farthest from the cores. A charge counts only where our own test finds its carriers bound to the defect, and not spread through the cell or along a core. A carrier that only a hybrid's own relaxation would trap is missed.", "search": "At the core the learned potential PET-MAD made 62 relaxations, from unlike sites and from random leaps. At each charge of the main search another learned potential relaxed 39 starts. DFT relaxed 14 structures: the lowest of those and some sites picked for their strain or bonding, and at other charges its own lowest and some with a bond opened. The perfect crystal was searched likewise, with 7 in DFT.", "known_errors": "This kind of calculation missed its small check against measurements. In Si, r²SCAN binds neutral O 44% and neutral B 90% more strongly than measured, and neutral Au 53% more weakly, though measurements average over sites. A weaker check of sites, mostly against images of nitride alloys, passed with 9 of 10: in eight cases in GaN, AlN and diamond (four from one experiment) r²SCAN puts the solute on the observed side of the core, as its size alone would, and in GaN it picks the dislocation that gathers more Al, but not the one that gathers more Mg. Binding energies in other hosts, and the charge levels, are unchecked. In 15 repeats, a cell with 1.8 times the atoms changed r²SCAN's binding by 0.025 eV (3%) on average, and by up to 0.08 eV (20%) for a charged dopant in GaAs. In 5, a longer line changed it by 0.016 eV (1%) on average. In 29 random cases, two searches from different seeds, one twice as wide and neither with exchanges of atoms, gave main values within 0.05 eV in 25. For a vacancy and an interstitial in SiC they differed by 0.6 and 0.7 eV (19 and 66%). In 6 cases the energy at some charge differed by over 0.1 eV, so the other charges and the levels are less sure. On 67 bindings in 14 semiconductors, r²SCAN in VASP differed by 0.024 eV (2%) on average, and at most by 0.18 eV (43%), for Cu in InP. That leaves out five in which VASP ended in another spin state, and those in which it gave no value. In 58 tests of r²SCAN, PBEsol and RPBE on small cells, these settings gave forces within 0.5% of those at 600 eV with the default cores.", "doubts": ["A charged defect's binding here includes the electrostatic potential of a charged line, which depends on the distance to the other core, and in a real crystal on its screening."], "charge": {"at_the_core": -1, "in_the_perfect_crystal": -1}, "binding_energy_eV": {"r²SCAN": 1.61, "HSE06": 1.62, "dielectric-dependent r²SCAN hybrid": 1.63}, "agreement": "All find attraction. They span 0.02 eV, or 1% of their mean size.", "by_charge": {"+2": {"r²SCAN at the core": "leaves holes in a band", "r²SCAN in the perfect crystal": "leaves holes in a band"}, "+1": {"r²SCAN at the core": "not calculated", "r²SCAN in the perfect crystal": "4 B at 2.24–2.25 Å, 3.0 μB"}, "0": {"r²SCAN at the core": "3 B + 1 P at 2.19–2.62 Å, 2.0 μB", "r²SCAN in the perfect crystal": "4 B at 2.18–2.28 Å, 2.0 μB", "binding_eV": {"r²SCAN": 1.29, "HSE06": 1.25}}, "−1": {"r²SCAN at the core": "3 B + 1 P at 2.14–2.65 Å, 1.0 μB", "r²SCAN in the perfect crystal": "4 B at 2.18–2.30 Å, 1.0 μB", "binding_eV": {"r²SCAN": 1.61, "HSE06": 1.62}}, "−2": {"r²SCAN at the core": "3 B + 1 P at 2.16–2.68 Å, 0.0 μB", "r²SCAN in the perfect crystal": "4 B at 2.19–2.20 Å, 0.0 μB", "binding_eV": {"r²SCAN": 2.0, "HSE06": 2.04}}}, "charge_levels": {"about": "Transitions between the charges that count, in eV above the perfect crystal's valence edge, so with no shallow, hydrogen-like ones. HSE06 has only the charges that r²SCAN makes stable, or nearly so, in or near its gap, at the core or in the crystal. The core's are given only within the window in which the clean core stays neutral, as judged by the clean array's bands and by opening a bond to trap two carriers.", "r²SCAN": {"crystal's_gap": 1.42, "in_the_perfect_crystal": {"+1/0": 0.19, "0/−1": 0.62, "−1/−2": 1.17}, "window": [0.15, 1.15], "at_the_core": {"0/−1": 0.3, "−1/−2": 0.78}, "binding_eV_with_the_Fermi_level_at_the_window's_ends": [1.25, 1.98]}, "HSE06": {"crystal's_gap": 1.96, "in_the_perfect_crystal": {"+1/0": 0.39, "0/−1": 0.86, "−1/−2": 1.46}, "window": [0.16, 1.68], "at_the_core": {"0/−1": 0.49, "−1/−2": 1.04}, "binding_eV_with_the_Fermi_level_at_the_window's_ends": [1.02, 2.04]}}, "by_place": {"about": "r²SCAN's binding at each unlike place that it relaxed, with the charge 0 there and in the perfect crystal.", "columns": ["x from the core's middle (Å)", "y", "the clean site's volume (% over the crystal's)", "nearest atoms", "binding (eV)"], "rows": [[-0.1, -0.8, 9.4, "3 B + 1 P at 2.19–2.62 Å", 1.29], [-0.1, -0.8, 10.0, "3 B + 1 P at 2.18–2.64 Å, with 0 μB, for 2 in the crystal", 1.23], [-1.4, 1.9, 5.8, "4 B at 2.23–2.28 Å, with 0 μB, for 2 in the crystal", 1.2], [0.9, -3.4, -5.1, "4 B at 2.16–2.28 Å, with 0 μB, for 2 in the crystal", 0.17], [-8.9, 7.2, 0.0, "4 B at 2.17–2.28 Å", 0.03, "between the dislocations"]]}, "structures_in_r²SCAN": {"about": "Of the main states. Atoms are given in Å from the guest, with z along the line, and at the core y normal to {111}. The crystal's nearest neighbours are 1.96 Å apart. A Löwdin charge depends on its basis, and suits only a comparison of the two places.", "clean_core": {"period_ang": 6.42, "in_6.42_ang_of_line": {"rings_of_3_4_5_or_7_atoms": {"5": 3}, "atoms_without_their_four_usual_neighbours": {"P bonded to 3 B and 1 P": 2}}, "shortest_and_longest_bonds_ang": {"B–P": [1.9, 2.08], "P–P": [2.35, 2.35]}, "least_and_greatest_bond_angle_deg": [92, 123]}, "at_the_core": {"ang_from_the_core's_middle": 0.8, "side": "the extra half-plane's (compressed)", "clean_site's_Voronoi_volume_percent_over_the_crystal's": 9.4, "clean_site's_neighbours": {"B": 3, "P": 1}, "electron's_potential_energy_at_the_clean_site_over_the_far_atoms'_eV": -0.73, "nearest_atoms": "3 B + 1 P at 2.14–2.65 Å", "ang_off_its_site": 0.18, "host_atoms_that_moved_over_0.3_bonds": 0, "Lowdin_charge_e": 0.47, "moment_added_to_the_cell_muB": 1.0, "guest's_Hirshfeld_moment_muB": 0.16, "charge_correction_eV": 0.1, "atoms": ["In 0.00 0.00 0.00", "B -1.96 0.85 0.07", "B 1.92 0.78 -0.63", "B 0.04 -2.23 -0.31", "P 0.03 -0.09 2.65", "P 2.74 0.09 1.02", "P -2.60 0.10 -1.60", "P -1.45 2.71 0.35", "P 0.97 -2.66 1.28", "P -2.69 0.11 1.65", "P -1.81 -2.60 -0.17", "P 1.56 2.68 -0.88", "B 1.76 0.73 2.62", "B 0.52 3.29 0.63", "P 0.96 -2.61 -1.95", "P 2.72 0.08 -2.19", "B 0.04 -1.99 2.89"]}, "in_the_perfect_crystal": {"nearest_atoms": "4 B at 2.18–2.30 Å", "ang_off_its_site": 0.06, "host_atoms_that_moved_over_0.3_bonds": 0, "Lowdin_charge_e": 0.44, "moment_added_to_the_cell_muB": 1.0, "guest's_Hirshfeld_moment_muB": 0.16, "charge_correction_eV": 0.1, "atoms": ["In 0.00 0.00 0.00", "B -0.05 -2.18 -0.07", "B 2.04 0.77 -0.07", "B -1.10 0.78 1.73", "B -1.09 0.78 -1.87", "P -0.06 0.04 3.17", "P 2.78 0.04 1.54", "P 0.89 -2.63 1.54", "P 0.90 -2.65 -1.65", "P 2.79 0.04 -1.65", "P -1.89 -2.65 -0.05", "P 1.87 2.66 -0.05", "P -2.84 0.04 1.60", "P -0.98 2.66 1.59", "P -0.03 0.02 -3.26", "P -2.83 0.02 -1.66", "P -0.96 2.67 -1.66"]}}, "run_times": ["r²SCAN relaxation of the host alone in the dipole's cell, with a search for lower electronic states, in our DFT code (576 atoms): 23 s on one H100.", "a search of a defect's sites and shapes, with the learned potential PET-MAD, 2 runs (576 atoms): 237 to 345 s each on 16 vCPUs (AMD EPYC 9755).", "r²SCAN relaxation of the defect in the dipole's cell, with a search for lower electronic states, in our DFT code, 14 runs (576 atoms): 19 to 150 s each on one H100.", "relaxations with a learned potential, and not DFT, 9 runs (576 atoms): 3 to 10 s each on one shared H100.", "HSE06 single point of the defect in the dipole's cell, with a search for lower electronic states, in our DFT code, 3 runs (576 atoms): 33 to 103 s each on one H100.", "HSE06 single point of the host alone in the dipole's cell, with a search for lower electronic states, in our DFT code (576 atoms): 33 s on one H100.", "r²SCAN relaxation of carriers that the clean core traps, in the dipole's cell, with a search for lower electronic states, in our DFT code, 2 runs (576 atoms): 20 to 26 s each on one H100.", "HSE06 single point of carriers that the clean core traps, in the dipole's cell, with a search for lower electronic states, in our DFT code (576 atoms): 36 s on one H100.", "dielectric-dependent r²SCAN hybrid single point of the defect in the dipole's cell, with a search for lower electronic states, in our DFT code (576 atoms): 46 s on one H100.", "dielectric-dependent r²SCAN hybrid single point of the host alone in the dipole's cell, with a search for lower electronic states, in our DFT code (576 atoms): 44 s on one H100.", "r²SCAN relaxation of the host alone in the perfect supercell, with a search for lower electronic states, in our DFT code (576 atoms): 20 s on one H100.", "r²SCAN relaxation of the defect in the perfect supercell, with a search for lower electronic states, in our DFT code, 7 runs (576 atoms): 19 to 195 s each on one H100.", "HSE06 single point of the defect in the perfect supercell, with a search for lower electronic states, in our DFT code, 4 runs (576 atoms): 33 to 57 s each on one H100.", "HSE06 single point of the host alone in the perfect supercell, with a search for lower electronic states, in our DFT code (576 atoms): 32 s on one H100.", "dielectric-dependent r²SCAN hybrid single point of the defect in the perfect supercell, with a search for lower electronic states, in our DFT code (576 atoms): 41 s on one H100.", "dielectric-dependent r²SCAN hybrid single point of the host alone in the perfect supercell, with a search for lower electronic states, in our DFT code (576 atoms): 41 s on one H100."]}